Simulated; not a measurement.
{"formula": "SrHfO3", "space_group": "Pnma", "property": "point defect", "of": {"defect": "Ce on Sr's site"}, "method": {"name": "HSE06 supercell at one k-point, with the atoms relaxed from where r²SCAN left them after a search in PBEsol, and corrected for its size", "program": "VASP 6.6.1, with our DFT code for the band gap and the permittivities, and pydefect 0.10.1 for the correction", "known_error": "Levels of a 4f shell weren't checked against measurement, but in r²SCAN Eu's lay 1.1 and 2.9 eV nearer the valence band, in two crystals, than an empirical model of spectra puts them; those tests had no relaxation in the hybrid."}, "notes": ["Charges from +2 to 0 were calculated, in a supercell of 80 atoms whose images lie 11.5 Å apart. There, at one mean-value k-point, away from Γ, VASP relaxed 17 defect structures with PBEsol, and then, with r²SCAN, the best at each charge that the defect held. A relaxation stops, often at its first step in the second functional, once it is predicted to gain under 4 meV more in the first or 8 meV in the second, and that gain is counted. One that runs out of steps may have up to 50 meV left. The size correction (after Kumagai and Oba) uses a static permittivity of 27 to 31 by axis.", "Each charge's spin was chosen at a k-point that splits degenerate levels, and in PBEsol unless another came close there, so a higher one may be the true one. Only the nearest neighbours are listed, so longer bonds may be left out.", "The remaining notes are on the crystal's structure and ground state.", "The gap in r²SCAN is typically 20 to 30% too narrow, by our tests.", "With spin–orbit coupling a gap in r²SCAN is usually too narrow, so it needn't be nearer the real one than the gap without."], "caution": "Some of these results are doubtful; see the notes after them.", "values": {"host_band_gap_eV": 5.86, "stable_charges": [2, 1, 0], "further_charges_may_be_stable": true, "transition_levels": [{"charges": "+2/+1", "above_valence_band_eV": 1.78, "below_conduction_band_eV": 4.08}, {"charges": "+1/0", "above_valence_band_eV": 5.82, "below_conduction_band_eV": 0.04}], "capture_of_a_carrier": {"charge_before": 2, "captures": "electron", "zero_phonon_line_eV": 4.08, "relaxation_energy_eV": 1.23, "mean_phonon_energy_meV": 61, "huang_rhys_factor": 20.1, "classical_barrier_to_nonradiative_capture_eV": 1.65, "emission_peak_if_radiative_eV": 2.85, "emission_width_at_300_K_eV": 0.71}}, "structure": {"cell": {"a": 5.798, "b": 8.164, "c": 5.768}, "sites": [["Sr", "4c", 0.0264, 0.25, 0.4943], ["Hf", "4a", 0, 0, 0], ["O", "4c", 0.4849, 0.25, 0.5694], ["O", "8d", 0.2176, 0.5365, 0.7175]], "relaxed_in": "r²SCAN", "starting_structure": "a calculated one from the Materials Project"}, "ground_state": {"method": "r²SCAN", "program": "our DFT code", "energy_above_hull_meV_per_atom": 0, "magnetic_order": "none"}, "notes_on_the_results": {"notes": ["VASP then relaxed the perfect cell and three of the defect's structures in HSE06, on the same lattice. The perfect cell's atoms hardly moved. The valence-band top is the perfect cell's highest level, moved by r²SCAN's step from its k-point to the true top, and the gap of 5.9 eV is HSE06's by our DFT code. These values leave out spin–orbit coupling, which narrows the ground state's gap by 0.11 eV.", "With r²SCAN, VASP also ran the states that are stable or nearly so in a larger supercell, of 200 atoms whose images lie 15.3 Å apart, but at a charge of 0, a carrier that was held in the first cell didn't stay localised there. So they all keep the first cell's energies, of which that state's is less sure than usual.", "As the Fermi level rises through the gap, the defect's charge goes from +2 to +1, then 0. (+2/+1) lies 1.78 eV above the valence-band top and 4.08 eV below the conduction-band bottom. (+1/0) lies 5.82 eV above the valence-band top and 0.04 eV below the conduction-band bottom. No negative state was found to be stable in the gap.", "Counting from the valence-band top, the study from r²SCAN's energies, in the same gap, has (+2/+1) at 2.33 eV; (+1/0) at 5.35 eV.", "At a charge of +2, it has 8 O at 2.31 to 2.79 Å, where Sr had 8 O at 2.53 to 2.89 Å. At a charge of +1, with one unpaired electron and 98% of the atoms' spin on one Ce, it has 8 O at 2.44 to 2.80 Å, where Sr had 8 O at 2.53 to 2.89 Å. At a charge of 0, with two unpaired electrons and 69% of the atoms' spin on one Ce, it has 8 O at 2.50 to 2.77 Å, where Sr had 8 O at 2.53 to 2.89 Å.", "The defect's own relaxation in HSE06 gained 0.06 eV at +2, 0.01 eV at +1 and 0.03 eV at 0.", "At a charge of +2 the defect can capture an electron from the conduction-band bottom, which frees 4.08 eV. The atoms then move, by 2.4 amu^½ Å in mass-weighted distance, and give 1.23 eV to phonons, so the emission peaks at 2.85 eV. Of that relaxation, 0.41 eV is the correction for the cell's size, mostly for the ions' polarisation beyond it. The motion and its forces are only those within the cell. By the forces that set off that motion, the phonons' mean energy is 61 meV, and so the Huang–Rhys factor is 20. That makes the band 0.64 eV wide at half its height in the cold, and 0.71 eV at 300 K. The two states' parabolas cross 1.7 eV up, which is the classical barrier to capture without light. Any error in HSE06's gap passes into these energies. Stiff modes rule the phonons' mean energy, so the Huang–Rhys factor is a lower bound. This isn't the light of a transition within Ce's own d or f shells, which wasn't calculated. In our one test, HSE06 put the emission of C in GaN 0.6 eV too low.", "Where Ce has a partly filled d or f shell, its levels are less sure, since its starting structures and spins come from semilocal functionals, and a hybrid too can misplace such a shell. Spin–orbit coupling is left out, though it is strong in the f shell of Ce. No run was made at a negative charge, since the search stops where PBEsol shows no level of the defect's own for more electrons, so such a state isn't ruled out.", "HSE06 often makes so wide a gap too narrow, by a few tenths of an eV or, in the widest, by over 2 eV, so levels may lie further from one edge or both than is given, and one just inside the true gap may be missed."]}, "run_times": {"this_property": ["Our DFT code, r²SCAN single point (20 atoms, 36 k-points): 7 s on 4 vCPUs (AMD EPYC 9R45).", "Our DFT code, HSE06 single point with band energies (20 atoms, 24 k-points, bands at 5 k-points): 2.0 min on 16 vCPUs (AMD EPYC).", "Our DFT code, r²SCAN single point with band energies (20 atoms, 64 k-points, bands at 4 k-points): 17 s on 4 vCPUs (AMD EPYC).", "Our DFT code, r²SCAN DFPT Γ-point phonons, permittivity and Born charges with their ground state (20 atoms, 36 k-points, further k-points of its own for the field's response): 66 s on 16 vCPUs (AMD EPYC).", "pydefect, finite-size charge corrections, 14 runs: 1 to 3 s each on 4 vCPUs, summing to 34 s.", "Its runs, timed or not, include those on the perfect crystal, and the semilocal search for the defect's structures."]}}